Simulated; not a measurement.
{"formula": "BaRhIrAs2", "space_group": "I-4m2", "property": "electric field gradients and quadrupole couplings", "method": {"name": "r²SCAN", "program": "dft", "known_error": "These runs use's own PAW data, which differ from the ground state's."}, "notes": ["The gradients are for atoms at rest. Vzz is the tensor's principal value of largest size. A coupling is the size of eQVzz/h, for the isotope's tabulated quadrupole moment Q (Stone, IAEA, INDC(NDS)-0833, 2021).", "Spin–orbit coupling is left out, which can move the gradients at and beside Ir. In our tests it moved some heavy elements' by next to nothing, and Bi's in Bi₂Se₃ by over half."], "caution": "Some of these results are doubtful; see the notes after them.", "values": {"sites": {"Ba": {"Vzz_1e21_V_per_m2": -8.06, "asymmetry": 0.0, "isotope": "137Ba", "quadrupole_coupling_size_MHz": 46.0, "highest_NQR_line_MHz": 23.0}, "Rh": {"Vzz_1e21_V_per_m2": -0.1, "asymmetry": 0.0}, "Ir": {"Vzz_1e21_V_per_m2": 2.01, "asymmetry": 0.0, "Vzz_axis": "along c", "isotope": "191Ir", "quadrupole_coupling_size_MHz": 39.6, "highest_NQR_line_MHz": 19.8}, "As": {"Vzz_1e21_V_per_m2": -5.31, "asymmetry": 0.17, "isotope": "75As", "quadrupole_coupling_size_MHz": 39.9, "highest_NQR_line_MHz": 20.1}}}, "structure": {"cell": {"a": 4.055, "c": 13.035}, "sites": [["Ba", "2a", 0, 0, 0], ["Rh", "2c", 0, 0.5, 0.25], ["Ir", "2d", 0, 0.5, 0.75], ["As", "4e", 0, 0, 0.3558]], "relaxed_in": "r²SCAN", "starting_structure": "a calculated one from the Alexandria database"}, "ground_state": {"method": "r²SCAN", "program": "dft", "energy_above_hull_meV_per_atom": 0, "magnetic_order": "none"}, "notes_on_the_results": {"notes": ["By Löwdin's projections in the DFT code, Ir's d orbitals hold 8.05 electrons, and dxy + dx²−y² − (dxz + dyz)/2 − dz² is −0.14, with z along the axis of Vzz. These counts move charge from anions to cations, so they compare only between sites with like neighbours, and to about 0.03 electron. A positive imbalance makes Vzz more positive, but uneven p orbitals, which aren't counted, often outweigh it.", "The gradient at Ir is less sure than the known error says.", "At Ba, Rh and As, a coarser mesh of k-points may change the gradient by up to a quarter, or by 0.04 × 10²¹ V/m² where it is small."]}, "run_times": {"this_property": ["r²SCAN single point with electric field gradients (5 atoms, 4,000 k-points): 68 s on 4 vCPUs (Intel Xeon).", "r²SCAN single point with electric field gradients on a coarser k-mesh as a check (5 atoms, 1,728 k-points): 40 s on 4 vCPUs (Intel Xeon).", "r²SCAN single point (5 atoms, 800 k-points): 25 s on 4 vCPUs (AMD EPYC).", "Together these used 8.9 vCPU-minutes."]}}